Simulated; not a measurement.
{"formula": "Mg6Sn2Si", "space_group": "Immm", "property": "phonon spectrum", "method": {"name": "harmonic phonons by finite displacements in r²SCAN", "program": "The DFT code for the forces and phonopy 4.13 for the interpolation, with our own scripts for the force constants and sums", "known_error": "In our tests of r²SCAN on insulators without moments, the highest optical frequency at Γ, without any longitudinal shift, was typically 1.3% from the measured one (91 crystals) and the entropy at 298 K 1.2% (62), with nine in ten within about 6 and 4%, but one soft polar mode was 30% too low."}, "notes": ["The force constants are from frozen waves at 12 distinct wavevectors, on a superlattice that is at least 13 Å across.", "The sums over the modes are given whether or not the crystal survives to each temperature, and leave out anharmonicity and thermal expansion.", "An instability between the calculated wavevectors could be missed, as could a weak one to a uniform strain.", "The Debye temperature is that of a Debye spectrum with the same mean frequency, and can lie far from the usual one, which rests on the sound waves.", "Wavevectors q are in the reciprocal axes of the conventional cell.", "The values leave out spin–orbit coupling."], "caution": "Some of these results are doubtful; see the notes after them.", "values": {"has_imaginary_modes": false, "highest_frequency_cm-1": 320, "optical_frequencies_at_gamma_cm-1": [79, 103, 115, 129, 138, 157, 165, 166, 168, 188, 194, 196, 222, 223, 229, 235, 238, 239, 239, 246, 258, 266, 278, 294], "frequencies_at_zone_boundary_cm-1": {"q = (0, 1/2, 1/2)": [60, 62, 70, 80, 87, 106, 109, 155, 159, 174, 181, 187, 204, 208, 210, 213, 215, 216, 226, 234, 235, 236, 245, 269, 276, 280, 305], "q = (0, 0, 1)": [63, 65, 70, 80, 92, 98, 128, 150, 151, 156, 160, 164, 186, 202, 210, 213, 216, 222, 224, 230, 230, 249, 249, 264, 266, 312, 317], "q = (1/2, 1/2, 0)": [66, 68, 88, 94, 104, 115, 148, 154, 158, 175, 177, 183, 190, 200, 206, 208, 209, 217, 220, 228, 255, 256, 260, 261, 271, 272, 290], "q = (1/2, 0, 1/2)": [85, 86, 87, 91, 107, 115, 140, 151, 155, 157, 167, 168, 173, 185, 187, 192, 210, 222, 222, 243, 243, 248, 271, 271, 276, 291, 312]}, "dispersion_cm-1": {"(ζ, 0, 0)": {"ζ = 0": [0, 0, 0, 79, 103, 115, 129, 138, 157, 165, 166, 168, 188, 194, 196, 222, 223, 229, 235, 238, 239, 239, 246, 258, 266, 278, 294], "ζ = 1/2": [81, 84, 88, 93, 104, 117, 140, 152, 159, 160, 162, 165, 168, 190, 191, 194, 212, 218, 220, 239, 244, 250, 271, 278, 279, 298, 301], "ζ = 1": [63, 65, 70, 80, 92, 98, 128, 150, 151, 156, 160, 164, 186, 202, 210, 213, 216, 222, 224, 230, 230, 249, 249, 264, 266, 312, 317]}, "(0, ζ, 0)": {"ζ = 0": [0, 0, 0, 79, 103, 115, 129, 138, 157, 165, 166, 168, 188, 194, 196, 222, 223, 229, 235, 238, 239, 239, 246, 258, 266, 278, 294], "ζ = 1/2": [59, 63, 70, 76, 80, 106, 111, 160, 161, 174, 185, 188, 203, 204, 208, 215, 216, 219, 226, 228, 235, 236, 245, 264, 278, 285, 306], "ζ = 1": [63, 65, 70, 80, 92, 98, 128, 150, 151, 156, 160, 164, 186, 202, 210, 213, 216, 222, 224, 230, 230, 249, 249, 264, 266, 312, 317]}, "(0, 0, ζ)": {"ζ = 0": [0, 0, 0, 79, 103, 115, 129, 138, 157, 165, 166, 168, 188, 194, 196, 222, 223, 229, 235, 238, 239, 239, 246, 258, 266, 278, 294], "ζ = 1/2": [38, 42, 63, 76, 96, 107, 128, 145, 154, 160, 163, 175, 183, 196, 202, 217, 223, 230, 230, 233, 234, 246, 248, 265, 266, 294, 316], "ζ = 1": [63, 65, 70, 80, 92, 98, 128, 150, 151, 156, 160, 164, 186, 202, 210, 213, 216, 222, 224, 230, 230, 249, 249, 264, 266, 312, 317]}}, "density_of_states": {"bin_width_cm-1": 20, "percent_of_modes": [0, 0, 1, 7, 8, 5, 1, 10, 11, 9, 11, 11, 8, 9, 5, 2]}, "mean_frequency_cm-1": 186, "mean_frequency_by_element_cm-1": {"Mg": 202, "Sn": 112, "Si": 234}, "debye_temperature_of_the_mean_frequency_K": 357, "widest_gap_cm-1": 0, "zero_point_energy_meV_per_atom": 34.6, "vibrational_free_energy_meV_per_atom": {"50 K": 34, "100 K": 31, "200 K": 15, "298 K": -12, "600 K": -137, "1000 K": -362}, "vibrational_entropy_J_per_K_mol_atoms": {"50 K": 2.5, "100 K": 9.2, "200 K": 21.8, "298 K": 30.7, "600 K": 47.5, "1000 K": 60.1}, "isochoric_heat_capacity_J_per_K_mol_atoms": {"50 K": 5.5, "100 K": 14.3, "200 K": 21.3, "298 K": 23.2, "600 K": 24.5, "1000 K": 24.8}, "isochoric_specific_heat_at_298_K_J_per_g_K": 0.507, "mean_on_site_force_constant_N_per_m": {"Mg": 63, "Sn": 108, "Si": 97}, "rms_displacement_along_one_axis_at_298_K_Å": {"Mg": 0.108, "Sn": 0.09, "Si": 0.09}, "rms_displacement_along_one_axis_at_0_K_Å": {"Mg": 0.062, "Sn": 0.039, "Si": 0.054}, "rms_displacement_by_axis_at_298_K_Å": {"Mg": {"a": 0.108, "b": 0.107, "c": 0.108}, "Sn": {"a": 0.091, "b": 0.088, "c": 0.09}, "Si": {"a": 0.091, "b": 0.09, "c": 0.089}}}, "structure": {"cell": {"a": 4.684, "b": 6.629, "c": 14.027}, "sites": [["Mg", "4g", 0, 0.2629, 0], ["Mg", "8l", 0, 0.2428, 0.3399], ["Sn", "4i", 0, 0, 0.1662], ["Si", "2c", 0.5, 0.5, 0]], "relaxed_in": "r²SCAN", "starting_structure": "a calculated one from the Materials Project"}, "ground_state": {"method": "r²SCAN", "program": "dft", "energy_above_hull_meV_per_atom": 11, "magnetic_order": "none"}, "notes_on_the_results": {"notes": ["With so small a gap the electrons are smeared by 0.15 eV, as a metal's are, which can put some of them across it.", "The band gap in r²SCAN is too small for Born charges, so the LO–TO splitting is left out near Γ, and the top of each band of modes may be too low. So may the highest frequency, and any gap between the bands may be too wide or not be real.", "The zone's boundary is listed only where a wave doubles the cell. The softest mode there has 73% of its kinetic energy on Sn and 27% on Mg, and moves the atoms mostly along a.", "The spectrum has no gap wider than 6 cm⁻¹.", "The dispersion's lines are in the reciprocal axes of the conventional cell, and run from Γ up to the wave that doubles the primitive cell. Without the LO–TO splitting, its longitudinal modes may be too low at ζ = 0, and any interpolated point is less sure.", "The remaining notes are on the crystal's structure and ground state.", "In r²SCAN, a gap as narrow as this crystal's is often half the real one, or less."]}, "run_times": {"this_property": ["r²SCAN single point, 91 runs: from 13 s (9 atoms, 576 k-points) to 4.6 min (36 atoms, 144 k-points) on 16 vCPUs, summing to 2.8 h.", "phonopy, phonon spectrum and thermal properties from given force constants (9 atoms): 2 s on 4 vCPUs (AMD EPYC).", "phonopy, phonon density of states from given force constants (9 atoms): 2 s on 4 vCPUs (AMD EPYC).", "phonopy, phonon dispersion from given force constants (9 atoms): 2 s on 4 vCPUs (AMD EPYC).", "Together these used 45 vCPU-hours."]}}